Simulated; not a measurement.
{"formula": "GaBrF", "space_group": "P-1", "property": "band gap", "method": {"name": "HSE06, without phonons or spin–orbit coupling, but for the values that name the coupling", "program": "dft"}, "notes": ["HSE06's band edges were sought on its k-mesh, at points where the ground state's bands lie at or near their edges, and where its own levels pointed to a narrower gap. So a place that symmetry doesn't fix is usually taken from those bands, and is only rough.", "Coordinates of k are in the reciprocal axes of the conventional cell."], "structure": {"cell": {"a": 4.646, "b": 5.468, "c": 5.987, "alpha": 62.26, "beta": 79.29, "gamma": 71.84}, "sites": [["Ga", "2i", 0.1601, 0.1213, 0.0251], ["Br", "2i", 0.1548, 0.323, 0.3007], ["F", "2i", 0.491, 0.2097, 0.7974]], "relaxed_in": "r²SCAN+rVV10", "starting_structure": "a calculated one from the Alexandria database"}, "values": {"band_gap_eV": 4.37, "gap_type": "indirect", "valence_top_at": "near k = (0.53, 0.48, 0.17)", "conduction_bottom_at": "near k = (0.44, 0.13, 0.33)", "least_direct_gap_eV": 4.51, "least_direct_gap_at": "zone-boundary point k = (0.5, 0.5, 0)", "band_gap_with_spin_orbit_eV": 4.35}, "ground_state": {"method": "r²SCAN+rVV10", "program": "dft", "energy_above_hull_meV_per_atom": 61, "band_gap_eV": 3.68, "magnetic_order": "none"}, "notes_on_the_results": {"notes": ["The gap with spin–orbit coupling is HSE06's, less the 0.02 eV that the coupling takes from the gap in r²SCAN on this structure."], "on_the_method": {"known_error": "In our tests on ten ionic halides to which it gave 4 to 6 eV, HSE06 was 1.1 to 2.6 eV narrower than the measured band gap."}}, "run_times": {"this_property": ["HSE06 single point with band energies (6 atoms, 48 k-points, bands at 8 k-points): 6 s on 16 vCPUs (AMD EPYC).", "r²SCAN single point, 2 runs (6 atoms): 7 s (80 k-points) and 17 s (336 k-points) on 4 vCPUs (Intel Xeon).", "r²SCAN single point with band energies, 3 runs (6 atoms, 80 k-points): from 8 s (bands at 60 k-points) to 11 s (bands at 252 k-points) on 4 vCPUs (Intel Xeon), summing to 27 s.", "r²SCAN+SOC single point with band energies (6 atoms, 80 k-points, with a search for the band edges over many further k-points): 15 s on 16 vCPUs (Intel Xeon).", "Together these used 9.0 vCPU-minutes.", "Of these, the runs added for a study of the band edges with spin–orbit coupling (methods run: r²SCAN, r²SCAN+SOC) used 7.4 vCPU-minutes.", "A calculation may also rest on runs that weren't added for it."]}}